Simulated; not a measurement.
{"formula": "Nb2Ru3In", "space_group": "P4/mmm", "property": "relaxed structure and formation energy", "method": {"name": "r²SCAN", "program": "dft", "known_error": "On alloys and other crystals with few anions or none in our tests, it missed measured formation enthalpies by 0.05 eV per atom and volumes by 1.5% on average. Its competing phases and elements may have used any of our builds. Put on one zero, their energies agreed within 0.13 meV per atom in nine of ten, but about one magnetic run in fifty ended in another state."}, "notes": ["A learned potential took the relaxation's first steps, and DFT finished it. No distortion of lower symmetry was looked for, except any that an order of spins or orbitals brings, so the crystal may be unstable against one.", "The hull is built from a list of measured and predicted phases of these elements, in the same method. Most of those were relaxed by a learned potential and then loosely by DFT, which in a few left the potential's cell as it was.", "In our tests the cohesive energies of 22 transition metals missed by 0.4 eV per atom on average, and a compound carries its elements' errors in proportion.", "The states at the Fermi level are averaged over about 0.1 eV.", "A label such as Ru1 counts that element's sites, in the structure's order.", "The formation energy is relative to bcc Nb, hcp Ru and tetragonal In.", "Our list of phases has no other structure of this formula, so none was compared.", "The calculation leaves out spin–orbit coupling, which is strong on Ru, and can change or remove the moments, and with them the order and any gap."], "caution": "Some of these results are doubtful; see the notes after them.", "structure": {"cell": {"a": 3.185, "c": 9.479}, "sites": [["Nb", "2g", 0, 0, 0.1657], ["Ru", "1c", 0.5, 0.5, 0], ["Ru", "2h", 0.5, 0.5, 0.3192], ["In", "1b", 0, 0, 0.5]], "relaxed_in": "r²SCAN", "before_relaxation": {"source": "a calculated one from the Alexandria database", "space_group": "P4/mmm", "cell": {"a": 3.207, "c": 9.549}, "sites": [["Nb", "2g", 0, 0, 0.1645], ["Ru", "1c", 0.5, 0.5, 0], ["Ru", "2h", 0.5, 0.5, 0.3197], ["In", "1b", 0, 0, 0.5]]}}, "values": {"formation_energy_eV_per_atom": -0.303, "energy_above_hull_meV_per_atom": 45, "cohesive_energy_eV_per_atom": 5.99, "band_gap_eV": 0.0, "states_at_fermi_level_per_eV_per_atom": 0.64, "unenhanced_sommerfeld_coefficient_mJ_per_K2_per_mol_of_atoms": 1.5, "density_g_per_cm3": 10.42, "volume_Å3_per_atom": 16.03, "magnetic_order": "antiferromagnetic", "kind_of_order_is_decided_in_this_method": false, "net_moment_μB_per_formula_unit": 0.0, "dimensions_of_bonding": 3, "is_polar": false, "nearest_neighbours_Å": {"Nb–Ru": 2.68, "Ru–In": 2.83}, "neighbours": {"Nb": "8 Ru (4 at 2.68 and 4 at 2.75 Å), 5 Nb (1 at 3.14 and 4 at 3.19 Å) and 1 In at 3.17 Å", "Ru1": "8 Nb at 2.75 Å and 6 Ru (2 at 3.03 and 4 at 3.19 Å)", "Ru2": "4 Nb at 2.68 Å, 4 In at 2.83 Å and 5 Ru (1 at 3.03 and 4 at 3.19 Å)", "In": "8 Ru at 2.83 Å, 2 Nb at 3.17 Å and 4 In at 3.19 Å"}, "lowest_mixture_of_other_formulas": [{"formula": "Ru2NbIn", "space_group": "Fm-3m", "share_of_atoms": 0.667, "formation_energy_eV_per_atom": -0.368, "structure_is_from": "the Materials Project"}, {"formula": "NbRu", "space_group": "Immm", "share_of_atoms": 0.333, "formation_energy_eV_per_atom": -0.309, "structure_is_by_analogy": true}], "energy_above_that_mixture_meV_per_atom": 45}, "notes_on_the_results": {"notes": ["The magnetic order is undecided, since the lowest states are too close to rank with confidence. DFT often gives a metal weak moments that the real one lacks, so this one's may not be real."]}, "run_times": {"relaxation_and_ground_state": ["The learned potential PET-MAD, first guess at the structure, which DFT may not use (6 atoms): 16 s on 4 vCPUs (AMD EPYC).", "r²SCAN single point, 10 runs: from 7 s (6 atoms, 324 k-points, light settings) to 38 s (12 atoms, 200 k-points, spin-polarised, light settings) on 4 vCPUs (AMD EPYC), summing to 3.0 min.", "r²SCAN single point, 2 runs (spin-polarised): 9 s (12 atoms, 484 k-points) and 17 s (24 atoms, 121 k-points, light settings) on 16 vCPUs (AMD EPYC).", "r²SCAN relaxation, 2 runs (spin-polarised): 10 s (6 atoms, 384 k-points, 6 steps) and 16 s (12 atoms, 484 k-points, 4 steps) on 16 vCPUs (AMD EPYC).", "r²SCAN single point, 2 runs (12 atoms, spin-polarised, light settings): 41 s (192 k-points) and 42 s (200 k-points) on 4 vCPUs (AMD EPYC).", "r²SCAN single point (24 atoms, 96 k-points, spin-polarised, light settings): 50 s on 16 vCPUs (AMD EPYC).", "r²SCAN single point with band energies (12 atoms, 484 k-points, bands at 151 k-points, spin-polarised): 22 s on 16 vCPUs (AMD EPYC).", "Together these used 52 vCPU-minutes."]}}